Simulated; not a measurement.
{"formula": "MgIn2O4", "space_group": "Fd-3m", "property": "electronic permittivity and Born charges", "method": {"name": "HSE06 perturbation theory, with the ions held, on the structure from r²SCAN", "program": "dft", "known_error": "In our tests of HSE06 on 19 crystals without moments, the electronic permittivity was typically 2% from the measured one, and at worst 35% too low."}, "notes": ["The indices and the reflectance, at normal incidence, hold well below the gap and above the vibrations, and the polarisability is by Clausius and Mossotti's relation.", "Tensors have x along a and y in the plane of a and b, and a Born tensor is that of the atom at its site's listed position, with a row for each direction of the field.", "The structure's stability wasn't tested in HSE06.", "The remaining notes are on the crystal's structure and ground state.", "The gap in r²SCAN is typically 20 to 30% too narrow, by our tests."], "caution": "The crystal's structure or ground state is in some doubt; see the notes after the results.", "values": {"electronic_permittivity": 3.5, "refractive_index": 1.87, "principal_refractive_indices": [1.872, 1.872, 1.872], "birefringence": 0.0, "reflectance_below_the_gap": 0.092, "electronic_polarisability_Å3_per_formula_unit": 9.72, "electronic_permittivity_tensor": [[3.5, 0, 0], [0, 3.5, 0], [0, 0, 3.5]], "born_charges_e": [{"site": "Mg", "mean": 2.2}, {"site": "In", "mean": 3.03, "tensor": [[3.03, 0.4, 0.4], [0.4, 3.03, 0.4], [0.4, 0.4, 3.03]]}, {"site": "O", "mean": -2.06, "tensor": [[-2.06, -0.02, -0.02], [-0.02, -2.06, -0.02], [-0.02, -0.02, -2.06]]}]}, "structure": {"origin_choice": 2, "cell": {"a": 8.944}, "sites": [["Mg", "8a", 0.125, 0.125, 0.125], ["In", "16d", 0.5, 0.5, 0.5], ["O", "32e", 0.2561, 0.2561, 0.2561]], "relaxed_in": "r²SCAN", "starting_structure": "a calculated one from the Alexandria database"}, "ground_state": {"method": "r²SCAN", "program": "dft", "energy_above_hull_meV_per_atom": 39, "magnetic_order": "none"}, "notes_on_the_results": {"notes": ["The remaining notes are on the crystal's structure and ground state.", "Another structure of this formula, one from the Materials Project in space group Imma, lies 6 meV per atom below the crystal."]}, "run_times": {"this_property": ["HSE06 single point (14 atoms, 3×3×3 k-mesh): 7 s on 16 vCPUs (AMD EPYC).", "HSE06 DFPT permittivity and Born charges with their ground state (14 atoms, 3×3×3 k-mesh, further k-points of its own for the field's response): 25 s on 16 vCPUs (AMD EPYC).", "Together these used 8.5 vCPU-minutes."]}}